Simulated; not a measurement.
{"formula": "Rb2PaNpO6", "space_group": "P4/mmm", "property": "Bader charges", "method": {"name": "r²SCAN, with Bader's analysis of the density", "program": "our DFT code", "known_error": "In our tests on over 100 crystals, our DFT code's and VASP's mean charges of an element differed by 0.01 e in the median, and by about 0.3 e at most, in perchlorates, where our DFT code's match a calculation with all the electrons."}, "notes": ["Sites are numbered by element in the order of the structure's list, and are given only where an element's atoms differ by 0.05 e or more.", "A Bader charge is not an oxidation state: in a salt it's usually smaller, and in an alloy it also counts how the atoms share the space.", "Our own script averages the atoms' charges, and gives any maximum of the density on a bond between two like atoms of a non-metal or metalloid to those atoms.", "The values leave out spin–orbit coupling.", "The remaining notes are on the crystal's structure and ground state.", "Few compounds of Pa have been made, so a missing competing phase is likelier than usual.", "A partly filled 5f shell has several states in r²SCAN, and a calculation can end in one that is up to 0.1 eV per atom above the lowest, with another gap and another ranking of the magnetic orders.", "The ground state's moments on neptunium are the spins alone, without the orbital moments that spin–orbit coupling brings. The real moments on neptunium, and their order, may be quite different, or they may vanish.", "r²SCAN puts the filled 5f levels of neptunium too high and the empty ones too low, so the real gap may be much wider than r²SCAN's, as it was by 1.5 to 2 eV in our tests of three dioxides.", "With spin–orbit coupling a gap in r²SCAN is usually too narrow, so it needn't be nearer the real one than the gap without.", "r²SCAN can choose the wrong magnetic order, or give one to a crystal that really has none."], "structure": {"cell": {"a": 4.349, "c": 8.661}, "sites": [["Rb", "2g", 0, 0, 0.2574], ["Pa", "1c", 0.5, 0.5, 0], ["Np", "1d", 0.5, 0.5, 0.5], ["O", "2e", 0, 0.5, 0.5], ["O", "2f", 0, 0.5, 0], ["O", "2h", 0.5, 0.5, 0.2543]], "relaxed_in": "r²SCAN", "starting_structure": "a calculated one from the Alexandria database"}, "values": {"mean_charges_e": {"Rb": 0.84, "Pa": 2.96, "Np": 2.67, "O": -1.22}, "charges_of_unlike_sites_e": {"O1": -1.2, "O2": -1.25, "O3": -1.21}, "mean_basin_volumes_Å3": {"Rb": 22.3, "Pa": 15.6, "Np": 15.1, "O": 14.8}}, "ground_state": {"method": "r²SCAN", "program": "our DFT code", "energy_above_hull_meV_per_atom": 44, "magnetic_order": "antiferromagnetic"}, "run_times": {"this_property": ["Our DFT code, r²SCAN single point with Bader charges (20 atoms, 256 k-points, spin-polarised): 1.8 min on 16 vCPUs (Intel Xeon)."]}}